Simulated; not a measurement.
{"material": "amorphous Hf₆₀La₄₀ oxynitride with 46% N", "nominal_atomic_percent": {"Hf": 24.36, "La": 16.24, "N": 27.33, "O": 32.08}, "how_its_cells_were_made": "The learned potential PET-MAD-S 1.6 cooled 6 melts of about 99 atoms (starting temperature 4400 to 4500 K) at 97 to 99 K/ps, with its pressure corrected to DFT's, to 45% of their starting temperature, and then to 300 K in a few ps. VASP, in r²SCAN+rVV10 without spin, then relaxed each glass's atoms and volume at 0 K. Springs kept the hot anions from pairing. So fast a quench leaves more disorder than a real glass has, and the composition may really crystallise or unmix.", "cell": "Number 5 of 6. One cell's values scatter about the glass's.", "atoms_in_the_cell": {"Hf": 25, "La": 16, "N": 28, "O": 32}, "structure": {"method": "A learned potential's quench, last relaxed in r²SCAN+rVV10 by our DFT code.", "cubic_cell_side_angstrom": 11.519, "positions_angstrom": {"Hf": [[0.43, 7.38, 7.36], [2.2, 11.21, 9.28], [6.94, 5.02, 5.72], [1.67, 11.01, 1.5], [3.6, 10.17, 4.06], [3.01, 8.07, 9.15], [7.03, 2.58, 2.7], [5.03, 8.31, 2.08], [7.33, 6.15, 1.25], [11.04, 0.9, 7.41], [7.29, 8.33, 4.45], [10.72, 2.26, 10.34], [7.76, 9.33, 0.51], [9.27, 10.0, 6.49], [2.18, 8.11, 0.79], [9.48, 0.35, 1.31], [10.18, 7.67, 1.51], [1.33, 10.17, 6.37], [9.89, 3.89, 7.71], [4.52, 5.47, 0.16], [4.86, 2.13, 8.73], [1.38, 7.76, 4.03], [3.63, 2.23, 2.49], [9.74, 3.75, 1.64], [10.76, 10.01, 3.69]], "La": [[7.33, 3.59, 10.33], [7.3, 1.84, 6.29], [0.0, 5.66, 10.12], [3.28, 1.47, 5.89], [4.79, 5.41, 8.15], [4.92, 0.0, 0.07], [11.24, 1.91, 4.09], [1.56, 4.42, 6.78], [5.36, 9.84, 7.24], [4.16, 5.29, 3.78], [10.94, 9.56, 10.09], [8.09, 7.09, 9.15], [2.39, 2.82, 10.81], [8.2, 0.14, 9.46], [1.35, 4.72, 2.25], [10.08, 5.81, 4.64]], "N": [[6.34, 3.25, 4.46], [11.01, 7.8, 3.35], [6.51, 5.77, 10.91], [2.5, 3.17, 4.03], [3.48, 4.01, 1.31], [2.64, 1.17, 1.11], [3.39, 10.33, 6.07], [10.89, 4.06, 3.3], [3.3, 9.64, 1.91], [11.45, 3.71, 0.35], [1.87, 6.31, 8.51], [8.98, 1.9, 2.72], [10.18, 10.7, 8.19], [5.35, 6.25, 1.9], [1.43, 9.14, 8.2], [9.64, 9.66, 1.54], [1.43, 9.85, 4.15], [9.51, 2.03, 8.59], [5.3, 8.9, 4.07], [3.54, 1.07, 9.85], [10.63, 11.44, 5.54], [1.6, 9.99, 11.21], [2.52, 6.96, 2.54], [11.34, 0.05, 2.42], [1.36, 6.5, 5.56], [3.35, 7.09, 11.06], [1.53, 0.44, 7.33], [7.71, 6.35, 4.47]], "O": [[3.48, 3.25, 7.6], [10.52, 7.5, 8.95], [7.6, 8.64, 6.47], [5.74, 9.31, 0.48], [0.77, 1.1, 9.86], [8.65, 7.43, 0.08], [7.52, 4.09, 1.49], [3.92, 9.99, 9.27], [7.62, 11.34, 0.56], [9.38, 5.8, 1.9], [8.06, 9.39, 10.02], [11.02, 8.76, 6.08], [5.19, 0.92, 7.14], [7.66, 11.21, 7.08], [10.81, 5.59, 7.04], [9.05, 2.4, 0.04], [7.26, 8.12, 2.23], [4.55, 3.88, 10.12], [8.67, 3.95, 6.1], [0.21, 3.66, 8.98], [3.9, 0.57, 3.8], [7.02, 5.87, 7.56], [9.23, 4.87, 9.43], [4.92, 5.37, 5.86], [6.47, 3.26, 7.96], [8.82, 9.68, 4.36], [0.26, 7.41, 0.35], [5.52, 1.68, 1.78], [11.24, 2.78, 6.42], [6.26, 1.4, 10.05], [10.19, 0.26, 10.97], [4.62, 7.72, 8.1]]}}, "density": {"method": "The volume that VASP's r²SCAN+rVV10 gave after the learned potential's quench.", "known_error": "It was 4% from the measured density (root mean square) in 45 oxide glasses and dense films.", "g_per_cm3": 8.24}, "thermal_conductivity": {"method": "Calculated by the harmonic theory of Allen and Feldman, in r²SCAN+rVV10 without spin, by our plane-wave PAW DFT code. That relaxed the cell's atoms again at its volume, to 0.003 eV/Å, and found its force constants by perturbation theory, at 500 eV and Γ. They were interpolated to 4×4×4 wavevectors, with the long-ranged forces of the Born charges. A mode's diffusivity sums its couplings to the others by the heat flux, and we gave that sum's delta function a Gaussian's standard deviation of 0.93 meV, which is four spacings of the lower half of the modes. The modes have Bose–Einstein statistics, and the structure is frozen at every temperature. Anharmonicity, the long free paths of sound waves, any electrons' heat and a film's interfaces are left out.", "known_error": "It usually reads low, and it failed its check on films. For about 55 bulk oxide glasses at room temperature, it gave a median 0.8 of the measured value, and 0.65 to 1.1 for eight in ten. About a quarter of those were measured as diffusivities, which we multiplied by our own heat capacities. For 19 oxide and nitride films the median was 0.8 too, but that range was 0.5 to 1.6, and it predicted the changes between one laboratory's films no better than assuming none. In–Zn and In–Ga–Zn oxides read 0.45 to 0.75, and no oxide of Hf or Zr could be checked. Other temperatures are nearly unchecked, and the cold values can be much lower still, as Si₃N₄'s was at 100 K.", "at_300_k_w_per_m_k": 0.732, "along_x_y_and_z_at_300_k_w_per_m_k": [0.691, 0.791, 0.715], "by_temperature_w_per_m_k": {"100 K": 0.405, "150 K": 0.531, "200 K": 0.623, "250 K": 0.687, "300 K": 0.732, "400 K": 0.787, "500 K": 0.817, "600 K": 0.835}}, "dielectric_response": {"method": "Perturbation theory in r²SCAN+rVV10 by our DFT code, on a shifted 2×2×2 mesh, with the ions' part from the harmonic modes at Γ. One soft mode can dominate that part in a cell.", "known_error": "These weren't themselves checked against measurements. In 356 oxide cells both constants were a median 2% above those of a method in VASP, whose static constant erred by about 25% against measured oxides. That one was 1.6 to 1.8 times too high for five of nine films with much La or Zr, and only 0.4 to 0.6 of the four highest measured constants, those of Nb₂O₅, SrTa₂O₆, LaLuO₃ and a bismuth borate.", "electronic_dielectric_constant": 5.62, "static_dielectric_constant": 23.5, "mean_born_charges_e": {"Hf": 4.44, "La": 4.22, "N": -3.24, "O": -2.74}}, "run_times": ["r²SCAN+rVV10 relaxation, perturbation theory with a field and Allen–Feldman sums in our DFT code (101 atoms): 994 s on 16 vCPUs (AMD EPYC)."]}